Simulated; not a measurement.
{"formula": "CaMnAs2", "space_group": "P4/nmm", "property": "electric field gradients and quadrupole couplings", "method": {"name": "r²SCAN", "program": "dft", "known_error": "In our tests on 74 crystals, none a known magnet or with a U, 83 quadrupole couplings lay typically 10% from the measured ones, but small ones can be far off, and in four salts with nearly degenerate d orbitals Fe's Mössbauer splittings were mostly 1.6 to 3 times too large."}, "notes": ["The gradients are for atoms at rest. Vzz is the tensor's principal value of largest size. A coupling is the size of eQVzz/h, for the isotope's tabulated quadrupole moment Q (Stone, IAEA, INDC(NDS)-0833, 2021). A site's number counts its element's sites in the structure's order.", "The gradients are those of the magnetic state, whose order, uneven filling of the orbitals or slight distortion can give a site a gradient or an asymmetry that the structure's symmetry forbids. Where it makes a site's atoms differ, the largest is given. An NQR line leaves out the hyperfine field of that order, which would split it.", "The remaining notes are on the crystal's structure and ground state.", "r²SCAN can give a metal moments that are too large, or that the real one lacks, and can choose the wrong order."], "caution": "Some of these results are doubtful; see the notes after them.", "values": {"sites": {"Ca": {"Vzz_1e21_V_per_m2": -0.51, "asymmetry": 0.0, "isotope": "43Ca", "quadrupole_coupling_size_MHz": 0.507, "highest_NQR_line_MHz": 0.109}, "Mn": {"Vzz_1e21_V_per_m2": 1.86, "asymmetry": 0.0, "isotope": "55Mn", "quadrupole_coupling_size_MHz": 14.9, "highest_NQR_line_MHz": 4.46}, "As1": {"Vzz_1e21_V_per_m2": -34.5, "asymmetry": 0.0, "Vzz_axis": "along c", "isotope": "75As", "quadrupole_coupling_size_MHz": 259, "highest_NQR_line_MHz": 130}, "As2": {"Vzz_1e21_V_per_m2": -1.97, "asymmetry": 0.0, "Vzz_axis": "along c", "isotope": "75As", "quadrupole_coupling_size_MHz": 14.8, "highest_NQR_line_MHz": 7.41}}}, "structure": {"origin_choice": 2, "cell": {"a": 3.975, "c": 10.65}, "sites": [["Ca", "2c", 0.25, 0.25, 0.2813], ["Mn", "2a", 0.75, 0.25, 0], ["As", "2b", 0.75, 0.25, 0.5], ["As", "2c", 0.25, 0.25, 0.8528]], "relaxed_in": "r²SCAN", "starting_structure": "a calculated one from the Alexandria database"}, "ground_state": {"method": "r²SCAN", "program": "dft", "energy_above_hull_meV_per_atom": 25, "magnetic_order": "antiferromagnetic"}, "notes_on_the_results": {"notes": ["By Löwdin's projections, As1's p orbital along the axis of Vzz holds 1.54 electrons, and the two across it 1.00 each on average; As2's p orbital along the axis of Vzz holds 1.45 electrons, and the two across it 1.42 each on average. These counts move charge from anions to cations, so they compare only between sites with like neighbours, and to about 0.03 electron. In our tests such counts followed large changes of a gradient, but not always those of about 10%.", "At Ca and Mn, a coarser mesh of k-points may change the gradient by up to a quarter, or by 0.04 × 10²¹ V/m² where it is small."]}, "run_times": {"this_property": ["r²SCAN single point with electric field gradients, 2 runs (8 atoms, spin-polarised): 61 s (1,152 k-points) and 78 s (2,420 k-points) on 16 vCPUs (AMD EPYC).", "r²SCAN single point (8 atoms, 588 k-points, spin-polarised): 81 s on 4 vCPUs (AMD EPYC).", "Together these used 42 vCPU-minutes."]}}